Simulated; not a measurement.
{"formula": "MnBrF", "space_group": "P2_1/m", "property": "magnetic ground state among collinear orders", "method": {"name": "r²SCAN+U+rVV10 (U = 1.7 eV on Mn)", "program": "dft", "known_error": "On oxides and halides with a U in our tests, it told rightly whether a magnet has a net moment or is an antiferromagnet in 158 of 184, missed measured ordered moments by 0.3 μB on average, and gave an order to 10 of 11 that really have none. Its competing phases and elements may have used any of our builds. Put on one zero, their energies agreed within 0.13 meV per atom in nine of ten, but about one magnetic run in fifty ended in another state."}, "notes": ["The moments are spins alone, and a site's is that within a sphere whose radius is about 0.4 of its atom's shortest bond.", "In our tests on five chlorides and bromides, the gap in r²SCAN with a U was up to 1.5 eV too narrow. We have tested no fluoride, whose gap may be several eV too narrow."], "caution": "Some of these results are doubtful; see the notes after them.", "values": {"magnetic_order": "antiferromagnetic", "kind_of_order_is_decided_in_this_method": true, "net_moment_μB_per_formula_unit": 0.0, "site_moments_μB": {"Mn": [4.2, -4.2], "F": [0.08, -0.08]}, "list_of_orders": [{"order": "the ground state's order (spins opposed in none of the Mn–Mn pairs at 3.35 Å, none at 3.63 Å, all at 3.66 Å, half at 5.99 Å, half at 6.13 Å and none at 6.16 Å)", "energy_meV_per_magnetic_atom": -8.5}, {"order": "spins opposed in none of the Mn–Mn pairs at 3.35 Å, none at 3.63 Å, all at 3.66 Å, all at 5.99 Å, none at 6.13 Å and all at 6.16 Å", "energy_meV_per_magnetic_atom": -8.5}, {"order": "spins opposed in all of the Mn–Mn pairs at 3.35 Å, none at 3.63 Å, all at 3.66 Å, half at 5.99 Å, all at 6.13 Å and none at 6.16 Å", "energy_meV_per_magnetic_atom": -7.4}, {"order": "spins opposed in all of the Mn–Mn pairs at 3.35 Å, none at 3.63 Å, all at 3.66 Å, none at 5.99 Å, half at 6.13 Å and all at 6.16 Å", "energy_meV_per_magnetic_atom": -7.2}, {"order": "parallel spins", "energy_meV_per_magnetic_atom": 0}]}, "structure": {"cell": {"a": 5.931, "b": 3.627, "c": 6.157, "beta": 111}, "sites": [["Mn", "2e", 0.2357, 0.25, 0.4943], ["Br", "2e", 0.6827, 0.25, 0.7953], ["F", "2e", 0.8545, 0.25, 0.3674]], "relaxed_in": "r²SCAN+U+rVV10 (U = 1.7 eV on Mn)", "starting_structure": "a calculated one from the Alexandria database"}, "ground_state": {"method": "r²SCAN+U+rVV10", "program": "dft", "energy_above_hull_meV_per_atom": 55}, "notes_on_the_results": {"notes": ["By their coarse meshes of k-points, the list's energies can be several meV off.", "Spins are parallel out to 3.35 Å, and opposed in all of the Mn–Mn pairs at 3.60 Å and in none at 3.63 Å. The spins form (100) layers 2.6 to 2.9 Å apart, two up and two down.", "This is the lowest state found from 17 collinear starts. The list's distances and energies, per Mn, are from rougher runs with fewer k-points, on the structure relaxed from parallel spins. With the two compared states relaxed and with the full k-points, this state lies 10.0 meV per Mn below parallel spins. The list leaves out further states, from −1.8 up."]}}